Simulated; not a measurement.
{"formula": "FeRuP4", "space_group": "P2/m", "property": "band gap under pressure", "method": {"name": "r²SCAN, from cells of slightly less and more volume with the shape and atoms relaxed, at 0 K", "program": "dft", "known_error": "In our tests of r²SCAN on nine mostly stiff crystals without moments, the gap's dE/d ln V was on average 1.0 eV from the measured one and its dE/dP 7 meV per GPa, though a soft crystal's error per GPa can be many times that."}, "notes": ["The remaining notes are on the crystal's structure and ground state.", "r²SCAN puts the magnetic metals Cr, Fe and Co too low in energy beside many of their compounds, so one that has been made can seem unstable, most of all where that element is among its competing phases."], "caution": "Some of these results are doubtful; see the notes after them.", "structure": {"cell": {"a": 5.023, "b": 2.82, "c": 5.771, "beta": 90.04}, "sites": [["Fe", "1a", 0, 0, 0], ["Ru", "1h", 0.5, 0.5, 0.5], ["P", "2m", 0.1584, 0, 0.6349], ["P", "2n", 0.3247, 0.5, 0.1221]], "relaxed_in": "r²SCAN", "starting_structure": "a calculated one from the Open Quantum Materials Database"}, "values": {"gap_slope_with_pressure_meV_per_GPa": -2.7, "gap_slope_with_log_volume_eV": 0.51, "least_direct_gap_slope_with_log_volume_eV": -0.82, "hydrostatic_bulk_modulus_GPa": 189}, "ground_state": {"method": "r²SCAN", "program": "dft", "energy_above_hull_meV_per_atom": 22, "band_gap_eV": 0.48, "magnetic_order": "none"}, "notes_on_the_results": {"notes": ["With 2% less and more volume (steps of 0.02 in ln V), and the shape and atoms relaxed, the pressure changes by +3.94 and −3.60 GPa, which is a bulk modulus of 189 GPa. Each 1% of volume changes a by 0.24%, b by 0.46% and c by 0.30%, and the angles too.", "The r²SCAN gap changes by −11 meV when squeezed and by +9 meV when stretched, so dE/d ln V is 0.51 eV and dE/dP is −2.7 meV per GPa.", "The least direct gap changes by +16 meV when squeezed and by −17 meV when stretched, so its dE/d ln V is −0.82 eV and its dE/dP is 4.4 meV per GPa.", "A slope of under 1 eV in the volume is within the method's error, so even its sign is unsure.", "The remaining notes are on the crystal's structure and ground state.", "In r²SCAN, a gap as narrow as this crystal's is often half the real one, or less."]}, "run_times": {"this_property": ["r²SCAN relaxation in a fixed cell, 7 runs (6 atoms, 448 k-points): from 7 s (2 steps) to 9 s (3 steps) on 16 vCPUs (AMD EPYC), summing to 56 s.", "r²SCAN single point with band energies, 3 runs (6 atoms, bands at 97 k-points): from 8 s to 10 s (both of those: 252 k-points) on 4 vCPUs (AMD EPYC), summing to 27 s.", "Together these used 17 vCPU-minutes."]}}